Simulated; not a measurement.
{"formula": "NaCa2Al2(PO4)2(OH)F4·2H2O", "space_group": "P2_1/m", "property": "phonon spectrum", "method": {"name": "harmonic phonons by finite displacements in r²SCAN", "program": "The DFT code for the forces and phonopy 4.13 for the interpolation, with our own scripts for the force constants and sums", "known_error": "In our tests of r²SCAN on insulators without moments, the highest optical frequency at Γ, without any longitudinal shift, was typically 1.3% from the measured one (91 crystals) and the entropy at 298 K 1.2% (62), with nine in ten within about 6 and 4%, but one soft polar mode was 30% too low."}, "notes": ["The force constants are from frozen waves at 8 distinct wavevectors, on a superlattice that is at least 10 Å across.", "The LO–TO splitting is from Born charges and ε∞ found by perturbation theory with r²SCAN.", "The optical frequencies at Γ are without the shift of the longitudinal modes.", "The sums over the modes are given whether or not the crystal survives to each temperature, and leave out anharmonicity and thermal expansion.", "An instability between the calculated wavevectors could be missed, as could a weak one to a uniform strain.", "The Debye temperature is that of a Debye spectrum with the same mean frequency, and can lie far from the usual one, which rests on the sound waves.", "The dispersion's lines are in the reciprocal axes of the conventional cell, and run from Γ up to the wave that doubles the primitive cell. A point with * is interpolated, which is least sure for the lowest branches, and can make a real mode imaginary. At ζ = 0 the longitudinal modes have their shift for that direction. Only the lowest and the highest modes are listed, and … stands for the rest.", "Wavevectors q are in the reciprocal axes of the conventional cell.", "The remaining notes are on the crystal's structure and ground state.", "The gap in r²SCAN is typically 20 to 30% too narrow, by our tests."], "values": {"has_imaginary_modes": false, "highest_frequency_cm-1": 3490, "optical_frequencies_at_gamma_cm-1": [89, 103, 104, 108, 111, 116, 119, 121, 125, 140, 143, 152, 154, 156, 162, 165, 172, 176, 176, 178, 184, 186, 196, 201, 204, 206, 212, 214, 215, 216, 224, 224, 226, 233, 237, 238, 244, 256, 257, 259, 260, 261, 265, 267, 275, 276, 282, 283, 284, 293, 295, 298, 303, 306, 306, 309, 310, 312, 321, 323, 333, 333, 334, 336, 336, 337, 340, 353, 361, 381, 381, 387, 389, 396, 398, 414, 418, 423, 423, 425, 429, 449, 451, 462, 463, 470, 472, 480, 485, 497, 497, 499, 508, 524, 536, 557, 558, 563, 565, 573, 580, 592, 607, 609, 616, 623, 626, 634, 652, 655, 664, 682, 691, 765, 768, 791, 791, 821, 822, 929, 932, 947, 948, 973, 978, 986, 991, 1011, 1018, 1026, 1028, 1039, 1044, 1046, 1048, 1050, 1051, 1059, 1079, 1091, 1101, 1105, 1109, 1171, 1180, 1655, 1659, 1673, 1679, 2872, 2897, 2979, 3014, 3128, 3145, 3158, 3206, 3477, 3478], "highest_longitudinal_frequency_at_gamma_cm-1": 3490, "frequencies_at_zone_boundary_cm-1": {"q = (0, 1/2, 0)": [57, 57, 64, 64, 98, 98, 108, 108, 120, 120, 126, 126, 142, 142, 151, 151, 160, 160, 167, 167, 172, 172, 183, 183, 193, 193, 200, 200, 205, 205, 220, 220, 222, 222, 236, 236, 238, 238, 245, 245, 249, 249, 255, 255, 264, 264, 270, 270, 276, 276, 290, 290, 296, 296, 300, 300, 305, 305, 309, 309, 326, 326, 330, 330, 333, 333, 340, 340, 346, 346, 359, 359, 367, 367, 388, 388, 406, 406, 415, 415, 426, 426, 434, 434, 451, 451, 454, 454, 480, 480, 482, 482, 497, 497, 508, 508, 529, 529, 559, 559, 570, 570, 574, 574, 595, 595, 611, 611, 637, 637, 646, 646, 658, 658, 699, 699, 767, 767, 792, 792, 823, 823, 932, 932, 947, 947, 984, 984, 986, 986, 1015, 1015, 1025, 1025, 1045, 1045, 1046, 1046, 1052, 1052, 1085, 1085, 1102, 1102, 1109, 1109, 1183, 1183, 1658, 1658, 1675, 1675, 2910, 2910, 2999, 2999, 3135, 3135, 3196, 3196, 3478, 3478], "q = (0, 0, 1/2)": [57, 69, 74, 74, 105, 106, 108, 113, 114, 116, 121, 128, 140, 140, 142, 148, 157, 163, 166, 171, 176, 182, 186, 188, 188, 190, 196, 203, 209, 210, 211, 222, 222, 222, 228, 231, 235, 236, 236, 243, 246, 253, 256, 257, 261, 264, 264, 274, 281, 283, 295, 295, 296, 298, 298, 300, 305, 306, 311, 313, 315, 318, 321, 327, 332, 336, 337, 339, 343, 344, 357, 359, 379, 383, 386, 388, 395, 409, 415, 417, 418, 423, 429, 435, 449, 454, 459, 466, 470, 477, 483, 486, 495, 496, 499, 511, 537, 537, 556, 557, 568, 572, 576, 581, 605, 610, 612, 621, 622, 622, 648, 649, 654, 658, 682, 692, 769, 769, 790, 791, 821, 824, 928, 932, 947, 950, 973, 976, 989, 994, 1018, 1024, 1036, 1039, 1040, 1046, 1047, 1049, 1051, 1063, 1071, 1085, 1088, 1103, 1108, 1111, 1170, 1180, 1655, 1659, 1673, 1684, 2873, 2894, 2979, 3021, 3126, 3145, 3160, 3225, 3478, 3484], "q = (0, 1/2, 1/2)": [70, 70, 87, 87, 93, 93, 104, 104, 119, 119, 134, 134, 144, 144, 149, 149, 156, 156, 166, 166, 179, 179, 187, 187, 194, 194, 200, 200, 211, 211, 213, 213, 222, 222, 228, 228, 230, 230, 241, 241, 248, 248, 252, 252, 259, 259, 274, 274, 278, 278, 288, 288, 294, 294, 303, 303, 305, 305, 311, 311, 327, 327, 334, 334, 335, 335, 339, 339, 348, 348, 360, 360, 368, 368, 389, 389, 394, 394, 423, 423, 430, 430, 432, 432, 444, 444, 462, 462, 473, 473, 485, 485, 493, 493, 504, 504, 531, 531, 557, 557, 571, 571, 576, 576, 602, 602, 610, 610, 629, 629, 651, 651, 660, 660, 692, 692, 767, 767, 790, 790, 822, 822, 929, 929, 948, 948, 984, 984, 986, 986, 1022, 1022, 1038, 1038, 1044, 1044, 1048, 1048, 1051, 1051, 1076, 1076, 1099, 1099, 1108, 1108, 1178, 1178, 1658, 1658, 1677, 1677, 2897, 2897, 2996, 2996, 3133, 3133, 3194, 3194, 3480, 3480], "q = (1/2, 1/2, 0)": [96, 96, 105, 105, 109, 109, 126, 126, 127, 127, 136, 136, 143, 143, 150, 150, 159, 159, 165, 165, 172, 172, 181, 181, 188, 188, 199, 199, 204, 204, 214, 214, 220, 220, 220, 220, 235, 235, 241, 241, 252, 252, 256, 256, 261, 261, 273, 273, 278, 278, 282, 282, 285, 285, 294, 294, 298, 298, 310, 310, 319, 319, 327, 327, 332, 332, 333, 333, 345, 345, 362, 362, 374, 374, 388, 388, 398, 398, 409, 409, 437, 437, 441, 441, 459, 459, 465, 465, 479, 479, 485, 485, 494, 494, 507, 507, 532, 532, 563, 563, 568, 568, 580, 580, 603, 603, 609, 609, 633, 633, 636, 636, 665, 665, 685, 685, 755, 755, 791, 791, 824, 824, 940, 940, 948, 948, 979, 979, 985, 985, 1010, 1010, 1017, 1017, 1020, 1020, 1045, 1045, 1059, 1059, 1090, 1090, 1109, 1109, 1154, 1154, 1173, 1173, 1655, 1655, 1678, 1678, 2883, 2883, 2998, 2998, 3137, 3137, 3171, 3171, 3481, 3481], "q = (1/2, 0, 0)": [97, 101, 102, 103, 106, 111, 111, 115, 129, 133, 136, 142, 142, 146, 149, 151, 152, 155, 163, 165, 165, 173, 177, 178, 178, 187, 193, 203, 204, 209, 216, 218, 220, 224, 225, 233, 236, 239, 245, 247, 248, 250, 255, 258, 259, 265, 274, 276, 279, 281, 282, 283, 285, 287, 292, 293, 300, 301, 307, 308, 315, 317, 322, 327, 328, 330, 334, 335, 336, 339, 359, 364, 376, 383, 389, 389, 391, 402, 412, 429, 430, 435, 437, 443, 454, 456, 462, 470, 473, 482, 486, 489, 491, 494, 503, 520, 521, 541, 552, 559, 562, 569, 579, 583, 601, 606, 612, 623, 628, 630, 636, 643, 661, 666, 682, 683, 755, 755, 792, 792, 820, 826, 939, 942, 948, 949, 971, 981, 986, 989, 1004, 1015, 1015, 1019, 1023, 1029, 1038, 1050, 1056, 1061, 1083, 1094, 1100, 1112, 1144, 1168, 1170, 1172, 1648, 1666, 1667, 1684, 2874, 2885, 2979, 3022, 3131, 3149, 3152, 3182, 3480, 3482], "q = (1/2, 0, 1/2)": [98, 101, 105, 109, 112, 114, 116, 119, 132, 133, 137, 139, 145, 146, 146, 146, 155, 158, 159, 165, 169, 174, 176, 182, 184, 185, 186, 191, 193, 204, 212, 214, 218, 219, 222, 236, 236, 238, 240, 246, 251, 253, 260, 264, 266, 268, 271, 274, 277, 277, 280, 286, 288, 290, 295, 298, 299, 308, 308, 309, 310, 316, 321, 325, 330, 332, 335, 336, 342, 344, 353, 367, 380, 384, 387, 389, 390, 392, 411, 419, 430, 431, 437, 439, 456, 457, 472, 473, 481, 482, 483, 484, 486, 494, 506, 512, 520, 548, 554, 559, 566, 572, 575, 580, 601, 605, 615, 620, 622, 623, 644, 651, 660, 668, 681, 683, 754, 755, 792, 792, 822, 824, 939, 942, 946, 949, 972, 980, 986, 990, 1004, 1015, 1017, 1017, 1024, 1028, 1039, 1047, 1051, 1059, 1085, 1093, 1111, 1114, 1140, 1167, 1168, 1175, 1648, 1666, 1667, 1684, 2874, 2884, 2979, 3020, 3130, 3149, 3151, 3182, 3480, 3483], "q = (1/2, 1/2, 1/2)": [105, 105, 109, 109, 114, 114, 126, 126, 130, 130, 137, 137, 144, 144, 150, 150, 154, 154, 158, 158, 173, 173, 182, 182, 185, 185, 188, 188, 207, 207, 210, 210, 215, 215, 226, 226, 230, 230, 242, 242, 252, 252, 260, 260, 268, 268, 273, 273, 277, 277, 280, 280, 288, 288, 293, 293, 302, 302, 305, 305, 323, 323, 330, 330, 332, 332, 334, 334, 345, 345, 361, 361, 370, 370, 386, 386, 397, 397, 416, 416, 432, 432, 438, 438, 462, 462, 463, 463, 483, 483, 487, 487, 496, 496, 499, 499, 538, 538, 554, 554, 569, 569, 580, 580, 604, 604, 609, 609, 635, 635, 635, 635, 668, 668, 685, 685, 755, 755, 791, 791, 823, 823, 939, 939, 948, 948, 980, 980, 985, 985, 1010, 1010, 1016, 1016, 1022, 1022, 1046, 1046, 1052, 1052, 1091, 1091, 1113, 1113, 1153, 1153, 1173, 1173, 1655, 1655, 1678, 1678, 2883, 2883, 2997, 2997, 3136, 3136, 3171, 3171, 3482, 3482]}, "dispersion_cm-1": {"(ζ, 0, 0)": {"ζ = 0": [0, 0, 0, 89, 103, 104, 108, 112, 116, 119, 121, 125, 140, 143, 152, 154, 156, "…", 3145, 3158, 3209, 3477, 3482], "ζ = 1/4*": [56, 59, 94, 100, 104, 107, 110, 120, 120, 124, 130, 131, 136, 140, 147, "…", 3147, 3154, 3195, 3478, 3482], "ζ = 1/2": [97, 101, 102, 103, 106, 111, 111, 115, 129, 133, 136, 142, 142, 146, 149, "…", 3149, 3152, 3182, 3480, 3482]}, "(0, ζ, 0)": {"ζ = 0": [0, 0, 0, 89, 104, 104, 108, 111, 116, 119, 121, 125, 140, 148, 152, 154, 156, "…", 3145, 3182, 3206, 3477, 3478], "ζ = 1/4*": [29, 32, 56, 82, 90, 98, 107, 113, 120, 120, 125, 130, 143, 146, 147, "…", 3142, 3187, 3204, 3477, 3478], "ζ = 1/2": [57, 57, 64, 64, 98, 98, 108, 108, 120, 120, 126, 126, 142, 142, 151, 151, 160, 160, 167, 167, 172, 172, 183, 183, 193, 193, 200, 200, 205, 205, "…", 2910, 2910, 2999, 2999, 3135, 3135, 3196, 3196, 3478, 3478]}, "(0, 0, ζ)": {"ζ = 0": [0, 0, 0, 89, 103, 104, 108, 116, 119, 119, 121, 125, 140, 143, 152, 154, 156, "…", 3145, 3158, 3228, 3477, 3484], "ζ = 1/4*": [34, 38, 66, 86, 95, 107, 107, 113, 116, 118, 124, 125, 135, 142, 147, "…", 3145, 3159, 3226, 3478, 3484], "ζ = 1/2": [57, 69, 74, 74, 105, 106, 108, 113, 114, 116, 121, 128, 140, 140, 142, "…", 3145, 3160, 3225, 3479, 3484]}}, "density_of_states": {"bin_width_cm-1": 200, "percent_of_modes": [17, 31, 17, 9, 6, 11, 0, 0, 2, 0, 0, 0, 0, 0, 2, 3, 0, 1]}, "mean_frequency_cm-1": 673, "mean_frequency_by_element_cm-1": {"Na": 207, "Ca": 215, "Al": 438, "H": 1687, "P": 648, "O": 510, "F": 327}, "debye_temperature_of_the_mean_frequency_K": 1290, "widest_gap_cm-1": 1187, "branch_groups": [{"branches": 114, "range_cm-1": [0, 672], "kinetic_energy_percent": {"O": 46, "F": 21, "Ca": 10}}, {"branches": 2, "range_cm-1": [681, 703], "kinetic_energy_percent": {"O": 54, "Al": 33}}, {"branches": 2, "range_cm-1": [754, 772], "kinetic_energy_percent": {"H": 81, "O": 12}}, {"branches": 2, "range_cm-1": [790, 796], "kinetic_energy_percent": {"H": 91}}, {"branches": 2, "range_cm-1": [820, 830], "kinetic_energy_percent": {"H": 87}}, {"branches": 4, "range_cm-1": [928, 951], "kinetic_energy_percent": {"O": 59, "H": 39}}, {"branches": 4, "range_cm-1": [971, 996], "kinetic_energy_percent": {"O": 65, "P": 20, "H": 14}}, {"branches": 18, "range_cm-1": [1004, 1184], "kinetic_energy_percent": {"H": 41, "O": 36, "P": 23}}, {"branches": 4, "range_cm-1": [1648, 1685], "kinetic_energy_percent": {"H": 94}}, {"branches": 2, "range_cm-1": [2872, 2926], "kinetic_energy_percent": {"H": 93}}, {"branches": 2, "range_cm-1": [2979, 3036], "kinetic_energy_percent": {"H": 93}}, {"branches": 4, "range_cm-1": [3126, 3228], "kinetic_energy_percent": {"H": 94}}, {"branches": 2, "range_cm-1": [3477, 3490], "kinetic_energy_percent": {"H": 94}}], "zero_point_energy_meV_per_atom": 125.1, "vibrational_free_energy_meV_per_atom": {"50 K": 125, "100 K": 124, "200 K": 118, "298 K": 107, "600 K": 42, "1000 K": -92}, "vibrational_entropy_J_per_K_mol_atoms": {"50 K": 0.6, "100 K": 2.8, "200 K": 8.7, "298 K": 14.0, "600 K": 26.4, "1000 K": 37.3}, "isochoric_heat_capacity_J_per_K_mol_atoms": {"50 K": 1.6, "100 K": 5.5, "200 K": 11.5, "298 K": 15.1, "600 K": 20.1, "1000 K": 22.3}, "isochoric_specific_heat_at_298_K_J_per_g_K": 0.856, "mean_on_site_force_constant_N_per_m": {"Na": 69, "Ca": 128, "Al": 363, "H": 232, "P": 1029, "O": 393, "F": 144}, "rms_displacement_along_one_axis_at_298_K_Å": {"Na": 0.114, "Ca": 0.083, "Al": 0.072, "H": 0.141, "P": 0.068, "O": 0.089, "F": 0.095}, "rms_displacement_along_one_axis_at_0_K_Å": {"Na": 0.065, "Ca": 0.048, "Al": 0.044, "H": 0.124, "P": 0.04, "O": 0.058, "F": 0.059}, "rms_displacement_by_axis_at_298_K_Å": {"Na": {"a": 0.108, "b": 0.087, "c": 0.141}, "Ca": {"a": 0.085, "b": 0.086, "c": 0.08}, "Al": {"a": 0.078, "b": 0.065, "c": 0.07}, "H": {"a": 0.147, "b": 0.136, "c": 0.14}, "P": {"a": 0.07, "b": 0.068, "c": 0.065}, "O": {"a": 0.093, "b": 0.087, "c": 0.089}, "F": {"a": 0.103, "b": 0.088, "c": 0.095}}}, "structure": {"cell": {"a": 5.434, "b": 10.684, "c": 9.465, "beta": 105.44}, "sites": [["Na", "2e", 0.2077, 0.25, 0.1886], ["Ca", "4f", 0.2415, 0.5828, 0.645], ["Al", "4f", 0.2257, 0.5938, 0.2418], ["H", "2e", 0.9642, 0.25, 0.6416], ["H", "4f", 0.1729, 0.5184, 0.9387], ["H", "4f", 0.2268, 0.1214, 0.895], ["P", "2e", 0.3697, 0.25, 0.5448], ["P", "2e", 0.6417, 0.25, 0.0097], ["O", "2e", 0.0816, 0.25, 0.4724], ["O", "2e", 0.3517, 0.25, 0.9741], ["O", "2e", 0.5219, 0.25, 0.4291], ["O", "2e", 0.7646, 0.25, 0.1763], ["O", "2e", 0.8977, 0.25, 0.728], ["O", "4f", 0.1326, 0.0421, 0.8558], ["O", "4f", 0.2612, 0.6337, 0.0565], ["O", "4f", 0.4414, 0.1317, 0.6443], ["F", "4f", 0.1401, 0.5317, 0.4035], ["F", "4f", 0.3396, 0.0587, 0.214]], "relaxed_in": "r²SCAN", "starting_structure": "a measured one from the Crystallography Open Database"}, "ground_state": {"method": "r²SCAN", "program": "dft", "energy_above_hull_meV_per_atom": 0, "magnetic_order": "none"}, "notes_on_the_results": {"notes": ["The zone's boundary is listed only where a wave doubles the cell. The softest mode there has 37% of its kinetic energy on O, 17% on F, 16% on Ca, 13% on P and 12% on Al, and moves the atoms mostly along a."]}, "run_times": {"this_property": ["r²SCAN single point, 395 runs: from 16 s (54 atoms, 32 k-points) to 2.5 min (108 atoms, 16 k-points) on 16 vCPUs, summing to 4.0 h.", "r²SCAN DFPT permittivity and Born charges with their ground state (54 atoms, 24 k-points, further k-points of its own for the field's response): 33 s on 16 vCPUs (AMD EPYC).", "phonopy, phonon spectrum and thermal properties from given force constants (54 atoms): 19 s on 4 vCPUs (AMD EPYC).", "phonopy, phonon density of states from given force constants (54 atoms): 7 s on 4 vCPUs (AMD EPYC).", "phonopy, phonon dispersion from given force constants (54 atoms): 2 s on 4 vCPUs (AMD EPYC).", "Together these used 64 vCPU-hours."]}}